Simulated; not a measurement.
{"formula": "Hg2P3Cl", "space_group": "C2/c", "property": "point defect", "of": {"defect": "Br on Cl's site"}, "method": {"name": "HSE06 supercell at one k-point, with the atoms held where r²SCAN left them after a search in PBEsol, and corrected for its size", "program": "VASP 6.6.1, with our DFT code for the band gap and the permittivities, and pydefect 0.10.1 for the correction"}, "notes": ["Charges from +2 to −2 were calculated, in a supercell of 48 atoms whose images lie 10.2 Å apart. There, at one mean-value k-point, away from Γ, VASP relaxed 15 defect structures with PBEsol, and then, with r²SCAN, the best at each charge that the defect held. A relaxation stops, often at its first step in the second functional, once it is predicted to gain under 4 meV more in the first or 8 meV in the second, and that gain is counted. One that runs out of steps may have up to 50 meV left. The size correction (after Kumagai and Oba) uses a static permittivity of 17 to 22 by axis.", "VASP then ran HSE06 on one of the defect's structures and on the perfect cell, with the atoms held. Those are the states that were stable in r²SCAN or might become so, and the hybrid hasn't tested any other charge. The valence-band top is the perfect cell's highest level, moved by r²SCAN's step from its k-point to the true top, and the gap of 1.7 eV is HSE06's by our DFT code. These values leave out spin–orbit coupling, which hardly changes the ground state's gap.", "An electron that might trap itself beside it wasn't sought. Only the nearest neighbours are listed, so longer bonds may be left out.", "The remaining notes are on the crystal's structure and ground state.", "The gap in r²SCAN is typically 20 to 30% too narrow, by our tests."], "structure": {"cell": {"a": 7.902, "b": 8.888, "c": 7.697, "beta": 97.99}, "sites": [["Hg", "8f", 0.2238, 0.1352, 0.1673], ["P", "4e", 0, 0.306, 0.25], ["P", "8f", 0.117, 0.4426, 0.4736], ["Cl", "4e", 0, 0.8722, 0.25]], "relaxed_in": "r²SCAN", "starting_structure": "a calculated one from the Materials Project"}, "values": {"host_band_gap_eV": 1.74, "stable_charges": [0], "transition_levels": []}, "ground_state": {"method": "r²SCAN", "program": "our DFT code", "energy_above_hull_meV_per_atom": 0, "magnetic_order": "none"}, "notes_on_the_results": {"notes": ["The defect is neutral at every Fermi level, with no level found in the gap. No positive state was found to be stable in the gap. No negative state was found to be stable in the gap.", "Counting from the valence-band top, the study from r²SCAN's energies, in the same gap, has no level in the gap.", "At a charge of 0, it has 6 Hg at 3.06 to 3.52 Å and 2 P at 3.67 to 3.72 Å, where Cl had 6 Hg at 3.04 to 3.45 Å and 2 P at 3.71 to 3.74 Å."], "on_the_method": {"known_error": "This sort of defect wasn't checked systematically, but donors' levels deeper than 0.1 eV were 0.3 eV from measured ones on average, and anion vacancies' 0.5 eV."}}, "run_times": {"this_property": ["Our DFT code, r²SCAN single point (12 atoms, 36 k-points): 8 s on 4 vCPUs (AMD EPYC).", "Our DFT code, r²SCAN single point (12 atoms, 192 k-points): 7 s on 16 vCPUs (AMD EPYC).", "Our DFT code, HSE06 single point with band energies (12 atoms, 63 k-points, bands at 3 k-points): 2.4 min on 16 vCPUs (AMD EPYC).", "Our DFT code, r²SCAN single point with band energies (12 atoms, 75 k-points, bands at 4 k-points): 11 s on 4 vCPUs (AMD EPYC).", "Our DFT code, r²SCAN DFPT Γ-point phonons, permittivity and Born charges with their ground state (12 atoms, 60 k-points, further k-points of its own for the field's response): 69 s on 16 vCPUs (Intel Xeon).", "pydefect, finite-size charge corrections, 12 runs: 2 s each on 4 vCPUs (Intel Xeon), summing to 24 s.", "Its runs, timed or not, include those on the perfect crystal, and the semilocal search for the defect's structures."]}}